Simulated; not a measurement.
{"formula": "LiGeTaO5", "space_group": "C2/c", "property": "electronic permittivity and Born charges", "method": {"name": "HSE06 perturbation theory, with the ions held, on the structure from r²SCAN", "program": "dft", "known_error": "In our tests of HSE06 on 19 crystals without moments, the electronic permittivity was typically 2% from the measured one, and at worst 35% too low."}, "notes": ["The indices and the reflectance, at normal incidence, hold well below the gap and above the vibrations, and the polarisability is by Clausius and Mossotti's relation. A single permittivity is a mean over directions, and the single index and the reflectance follow from the mean electronic permittivity. The principal indices are listed lowest first, and the birefringence is their spread.", "Tensors have x along a and y in the plane of a and b, and a Born tensor is that of the atom at its site's listed position, with a row for each direction of the field. An element's sites are numbered in the structure's order.", "The values leave out spin–orbit coupling.", "The remaining notes are on the crystal's structure and ground state.", "In a wide-gap oxide of Ti, V, Nb, Ta, Mo or W, the gap in r²SCAN is typically 0 to 15% below the measured edge of absorption, by our tests."], "caution": "Some of these results are doubtful; see the notes after them.", "values": {"electronic_permittivity": 3.49, "refractive_index": 1.87, "principal_refractive_indices": [1.834, 1.836, 1.931], "birefringence": 0.097, "reflectance_below_the_gap": 0.091, "electronic_polarisability_Å3_per_formula_unit": 10.9, "electronic_permittivity_tensor": [[3.45, 0, -0.16], [0, 3.37, 0], [-0.16, 0, 3.64]], "born_charges_e": [{"site": "Li", "mean": 1.15, "tensor": [[1.07, 0, -0.02], [0, 1.31, 0], [-0.03, 0, 1.06]]}, {"site": "Ge", "mean": 3.85, "tensor": [[3.92, 0, 0.34], [0, 4.09, 0], [0.37, 0, 3.55]]}, {"site": "Ta", "mean": 6.94, "tensor": [[6.97, 0.11, -0.79], [1.27, 5.93, 0.36], [-0.8, -0.28, 7.91]]}, {"site": "O1", "mean": -2.85, "tensor": [[-2.33, 0, 2.11], [0, -1.37, 0], [2.12, 0, -4.86]]}, {"site": "O2", "mean": -2.23, "tensor": [[-1.48, 0.65, 0.37], [0.5, -3.29, -0.67], [0.36, -1.06, -1.92]]}, {"site": "O3", "mean": -2.31, "tensor": [[-3.33, 0.41, -1.19], [0.72, -1.7, 0.37], [-1.19, 0.22, -1.91]]}]}, "structure": {"cell": {"a": 7.599, "b": 8.104, "c": 7.492, "beta": 119.58}, "sites": [["Li", "4e", 0, 0.3078, 0.25], ["Ge", "4e", 0, 0.6388, 0.25], ["Ta", "4a", 0, 0, 0], ["O", "4e", 0, 0.0675, 0.25], ["O", "8f", -0.0013, 0.2381, 0.558], ["O", "8f", 0.1985, 0.4962, 0.3489]], "relaxed_in": "r²SCAN", "starting_structure": "a measured one from the Crystallography Open Database"}, "ground_state": {"method": "r²SCAN", "program": "dft", "energy_above_hull_meV_per_atom": 8, "magnetic_order": "none"}, "notes_on_the_results": {"notes": ["The structure's stability wasn't tested in HSE06. In r²SCAN a vibration at Γ is imaginary, at 134i cm⁻¹."]}, "run_times": {"this_property": ["HSE06 single point (16 atoms, 18 k-points): 21 s on 16 vCPUs (Intel Xeon).", "HSE06 DFPT permittivity and Born charges with their ground state (16 atoms, 18 k-points, further k-points of its own for the field's response): 2.0 min on 16 vCPUs (Intel Xeon).", "Together these used 38 vCPU-minutes."]}}